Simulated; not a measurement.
{"formula": "VCr5Ge2", "space_group": "P-4m2", "property": "Bader charges", "method": {"name": "r²SCAN, with Bader's analysis of the density", "program": "our DFT code", "known_error": "In our tests on over 100 crystals, our DFT code's and VASP's mean charges of an element differed by 0.01 e in the median, and by about 0.3 e at most, in perchlorates, where our DFT code's match a calculation with all the electrons."}, "notes": ["A Bader charge is not an oxidation state: in a salt it's usually smaller, and in an alloy it also counts how the atoms share the space.", "Our own script averages the atoms' charges, and gives any maximum of the density on a bond between two like atoms of a non-metal or metalloid to those atoms.", "Electrons between the atoms, as in an electride, count as an atom's unless the density has a maximum there.", "The remaining notes are on the crystal's structure and ground state.", "r²SCAN puts the magnetic metals Cr, Fe and Co too low in energy beside many of their compounds, so one that has been made can seem unstable, most of all where that element is among its competing phases.", "r²SCAN can give a metal moments that are too large, or that the real one lacks, and can choose the wrong order."], "values": {"mean_charges_e": {"V": 0.75, "Cr": 0.25, "Ge": -1.0}, "mean_basin_volumes_Å3": {"V": 9.9, "Cr": 11.0, "Ge": 15.4}}, "structure": {"cell": {"a": 4.582, "c": 4.571}, "sites": [["V", "1a", 0, 0, 0], ["Cr", "1d", 0, 0, 0.5], ["Cr", "4k", 0.2522, 0.5, 0.2476], ["Ge", "2g", 0, 0.5, 0.7456]], "relaxed_in": "r²SCAN", "starting_structure": "a calculated one from the Open Quantum Materials Database"}, "ground_state": {"method": "r²SCAN", "program": "our DFT code", "energy_above_hull_meV_per_atom": 71, "magnetic_order": "ferrimagnetic"}, "run_times": {"this_property": ["Our DFT code, r²SCAN single point with Bader charges (8 atoms, 896 k-points, spin-polarised): 3.6 min on 4 vCPUs (AMD EPYC)."]}}